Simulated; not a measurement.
{"formula": "Mn3Ge2", "space_group": "R-3m", "property": "orbital make-up of the electronic states", "method": {"name": "r²SCAN, with Löwdin's projections of the states", "program": "our DFT code", "known_error": "In our tests on 61 crystals, our DFT code and VASP agreed within 0.05 eV on a centre and 1 point on a share nine times in ten, but another choice of orbitals often changes a share by 10 to 60% of itself, and typically moves a centre by 0.1 eV, or by 0.3 for an early metal's d and 0.7 for a metal's p."}, "notes": ["Our DFT code projects the states on free atoms' orbitals, made orthogonal by Löwdin's method, and our own script averages over energy, so counts and shares are approximate.", "A shell's centre is the mean energy of the middle 80% of its filled states, over all its element's atoms, and its marks are the means around their 10% and 90% points. Its count includes its share of the bonds, so a formally empty shell has one too.", "Energies are from the Fermi level, and states are counted down to −12 eV, or −17 for Ge 4s and Ge 4p. A shell may have gaps between its marks, so its centre is a mean and needn't be a level. Weight in a distant band can pull a mark far out, and the centre too.", "Densities of states are of both spins, and are converged to about 5%, except beside narrow peaks and in dips. Those at the Fermi level are averaged over about 0.1 eV, so beside a steep edge they take in its tail.", "The rest of the states lies in shells that aren't named, such as most elements' outer s, or in no orbital, as between the atoms. Most metals' empty p shells aren't projected on, so their neighbours' counts and shares take in part of that weight.", "The remaining notes are on the crystal's structure and ground state.", "r²SCAN can give a metal moments that are too large, or that the real one lacks, and can choose the wrong order.", "r²SCAN's large moments on Mn made several metals' volumes over 5% too large in our tests."], "caution": "The crystal's structure or ground state is in some doubt; see the notes after the results.", "values": {"filled_shells": {"Mn 3d": {"electrons_per_atom": 5.8, "centre_eV": -2.61, "lower_mark_eV": -4.5, "upper_mark_eV": -0.8}, "Ge 4s": {"electrons_per_atom": 1.5, "centre_eV": -8.99, "lower_mark_eV": -10.8, "upper_mark_eV": -4.0}, "Ge 4p": {"electrons_per_atom": 3.1, "centre_eV": -3.39, "lower_mark_eV": -6.4, "upper_mark_eV": -0.9}}, "states_at_the_fermi_level_per_eV_per_atom": 0.41, "mean_states_per_eV_per_atom_in_ranges_from_the_fermi_level": {"−1.5 to 0 eV": 0.69, "−0.3 to 0 eV": 0.46, "0 to 0.3 eV": 0.41, "0 to 1.5 eV": 0.63}, "shares_at_the_fermi_level_percent": {"Mn 3d": 76, "Ge 4p": 15, "Ge 4s": 2, "the rest": 7}, "states_at_the_fermi_level_per_eV_per_atom_of_its_element": {"Mn 3d": 0.52, "Ge 4s": 0.016, "Ge 4p": 0.15}}, "structure": {"cell": {"a": 5.215, "c": 19.206}, "sites": [["Mn", "18h", 0.1647, 0.8353, 0.4399], ["Ge", "6c", 0, 0, 0.1153], ["Ge", "6c", 0, 0, 0.332]], "relaxed_in": "r²SCAN", "starting_structure": "a calculated one from the Open Quantum Materials Database"}, "ground_state": {"method": "r²SCAN", "program": "our DFT code", "energy_above_hull_meV_per_atom": 64, "magnetic_order": "antiferromagnetic"}, "notes_on_the_results": {"notes": ["Within 1.5 eV of the Fermi level the density of states, per eV and atom and averaged over about 0.1 eV, is highest (0.97) at the lower end of that range. Within 1.5 eV of the Fermi level it is lowest (0.41) at +0.10 eV.", "The remaining notes are on the crystal's structure and ground state.", "In its magnetic order, a distortion strains the crystal by up to 1.6% and shifts atoms by up to 0.06 Å, which is averaged out in the structure that is given."]}, "run_times": {"this_property": ["Our DFT code, r²SCAN single point with density of states (20 atoms, 256 k-points, 1,568-point k-mesh for the density of states, spin-polarised): 2.8 min on 16 vCPUs (AMD EPYC)."]}}